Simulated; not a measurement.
{"formula": "Mg3Ni2IrIn3", "space_group": "P-62m", "property": "plasma frequency and Fermi velocity", "method": {"name": "r²SCAN", "program": "The DFT code and BoltzTraP2 26.3.1", "known_error": "In our tests on 28 metals, its plasma frequencies missed the measured ones by 13% in the median and were mostly too high, most of all in the magnets Fe and FeSn, at 1.7 and 2.6 times the measured."}, "notes": ["BoltzTraP2 interpolated the bands from 285 irreducible k-points. The sums over the Fermi surface are at 300 K, without spin–orbit coupling. The plasma frequency is Drude's, unscreened. All electrons are taken to have one mean free path λ, which isn't calculated. Correlations that make electrons heavier are left out."], "values": {"plasma_frequency_eV": 4.41, "rms_fermi_velocity_1e5_m_per_s": 5.54, "resistivity_times_mean_free_path_1e-16_ohm_m2": 15.5, "lowest_plasma_frequency_eV": 4.33, "highest_plasma_frequency_eV": 4.45, "resistivity_times_mean_free_path_along_best_axis_1e-16_ohm_m2": 12.9, "resistivity_times_mean_free_path_along_worst_axis_1e-16_ohm_m2": 17.3}, "structure": {"cell": {"a": 7.534, "c": 3.12}, "sites": [["Mg", "3f", 0.2808, 0, 0], ["Ni", "2c", "1/3", "2/3", 0], ["Ir", "1b", 0, 0, 0.5], ["In", "3g", 0.6198, 0, 0.5]], "relaxed_in": "r²SCAN", "starting_structure": "a calculated one from the Alexandria database"}, "ground_state": {"method": "r²SCAN", "program": "dft", "energy_above_hull_meV_per_atom": 104, "magnetic_order": "none"}, "notes_on_the_results": {"notes": ["The plasma frequency is 4.45 eV in the ab plane and 4.33 along c, with a root mean square of 4.41. On their own k-mesh, these sums have 0.41 states per eV and atom at the Fermi level.", "The resistivity times λ is 17.3 × 10⁻¹⁶ Ω m² in the ab plane and 12.9 along c, with a harmonic mean of 15.5."]}, "run_times": {"this_property": ["r²SCAN single point with band energies, 2 runs (9 atoms, 351 k-points): 24 s (bands at 56 k-points) and 50 s (bands at 132 k-points) on 4 vCPUs (Intel Xeon).", "r²SCAN single point with band energies, 3 runs (9 atoms, 351 k-points): from 13 s to 39 s (both of those: bands at 320 k-points) on 16 vCPUs, summing to 68 s.", "BoltzTraP2, band interpolation and Boltzmann transport, 3 runs (9 atoms, 6 bands): from 7 s (132 irreducible k-points) to 8 s (56 irreducible k-points) on 4 vCPUs (AMD EPYC), summing to 22 s.", "Together these used 25 vCPU-minutes."]}}